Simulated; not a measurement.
{"formula": "BaSr2VF8", "space_group": "P2/m", "property": "magnetic ground state among collinear orders", "method": {"name": "r²SCAN+U (U = 1 eV on V)", "program": "dft", "known_error": "On oxides and halides with a U in our tests, it told rightly whether a magnet has a net moment or is an antiferromagnet in 158 of 184, missed measured ordered moments by 0.3 μB on average, and gave an order to 10 of 11 that really have none. Its competing phases and elements may have used any of our builds. Put on one zero, their energies agreed within 0.13 meV per atom in nine of ten, but about one magnetic run in fifty ended in another state."}, "notes": ["The moments are spins alone, and a site's is that within a sphere whose radius is about 0.4 of its atom's shortest bond.", "In our tests on five chlorides and bromides, the gap in r²SCAN with a U was up to 1.5 eV too narrow. We have tested no fluoride, whose gap may be several eV too narrow."], "caution": "Some of these results are doubtful; see the notes after them.", "values": {"magnetic_order": "antiferromagnetic", "kind_of_order_is_decided_in_this_method": true, "net_moment_μB_per_formula_unit": 0.0, "site_moments_μB": {"V": [2.31, -2.31]}, "list_of_orders": [{"order": "the ground state's order (spins opposed in all of the V–V pairs at 4.27 Å, all at 5.66 Å and none at 7.93 Å)", "energy_meV_per_magnetic_atom": -0.7}, {"order": "spins opposed in all of the V–V pairs at 4.27 Å, all at 5.66 Å and all at 7.93 Å", "energy_meV_per_magnetic_atom": -0.7}, {"order": "spins opposed in all of the V–V pairs at 4.27 Å, none at 5.66 Å and none at 7.93 Å", "energy_meV_per_magnetic_atom": -0.7}, {"order": "spins opposed in all of the V–V pairs at 4.27 Å, none at 5.66 Å and all at 7.93 Å", "energy_meV_per_magnetic_atom": -0.7}, {"order": "parallel spins", "energy_meV_per_magnetic_atom": 0}]}, "structure": {"cell": {"a": 4.273, "b": 7.928, "c": 5.658, "beta": 95.15}, "sites": [["Ba", "1a", 0, 0, 0], ["Sr", "2l", 0.5, 0.2683, 0.5], ["V", "1b", 0, 0.5, 0], ["F", "2m", 0.4807, 0, 0.7329], ["F", "2n", 0.4207, 0.5, 0.2256], ["F", "4o", 0.0424, 0.286, 0.7572]], "relaxed_in": "r²SCAN+U (U = 1 eV on V)", "starting_structure": "a calculated one from the Alexandria database"}, "ground_state": {"method": "r²SCAN+U", "program": "dft", "energy_above_hull_meV_per_atom": 83}, "notes_on_the_results": {"notes": ["By their coarse meshes of k-points, the list's energies can be several meV off.", "The lowest orders that were compared lie within 1 meV per magnetic atom of each other, so in this method the crystal would order only below about 10 K, if at all, unless other pairs of spins couple more strongly.", "Spins are opposed in all of the V–V pairs at 4.27 Å and in all at 5.66 Å. The spins form alternating (1 0 −1) layers, 3.6 Å apart.", "This is the lowest state found from nine collinear starts. The list's distances and energies, per V, are from rougher runs with fewer k-points, on the structure relaxed from parallel spins. With the full k-points, and relaxed only where that promised a gain, this state lies 0.7 meV per V below parallel spins. Relaxing this order promised next to no gain, so its structure is the one to which the parallel start relaxed. The list leaves out further states, from 0.0 up."]}}